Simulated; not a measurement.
{"material": "amorphous SiO₂/largely crystalline HfO₂ with an oxide layer of 50% Sr and 50% Y", "family": "dipole layers between amorphous silica and largely crystalline hafnia", "design": {"dopant": "Sr", "codopant": "Y", "share": 50}, "added_cations_1e14_per_cm2": {"Sr": 3.63, "Y": 3.63}, "method": "Learned potentials made this structure. NEP89 quenched the two films, and PET-MAD relaxed them, and then, with every mass set to 25 u, melted the middle of the stack at 5000 K, held it at 3200 K for 4.5 ps, cooled it to 1400 K in 9 ps and then to 100 K, and relaxed it. r²SCAN at 500 eV (PAW, Γ point, dipole correction) then relaxed it for up to 12 steps, towards 0.12 eV/Å. Atoms tagged 0 stayed where the potentials put them, and those tagged 2 moved as one body. The undoped stacks' and crystalline oxides' values were calculated beforehand in the DFT code, with the same PAW files. A threshold shift is the vacuum step of a blank, which is the same stack with a layer of HfO₂, less this stack's.", "check_against_measurements": "This method missed its check: for six elements, differences between mean shifts were 0.32 V off, where 0.25 was allowed and predicting no change gives 0.44. That supports a large change's direction, and not its size. The other quantities are unchecked. Measured with Sr alone, in other stacks: the most negative of five caps of unknown dose (Kirsch et al., Applied Physics Letters, 2008), whose shifts were 0.25 to 0.6 V in size (Sivasubramani et al., VLSI Symposium 2007). Measured with Y alone, in other stacks: −0.14 V for 0.1 nm of its oxide, and −0.22 V for 0.7 nm (Zheng et al., IEEE Transactions on Electron Devices, 2022).", "limits": "There is no silicon channel, gate metal or fixed charge, and the layer was put at the interface by hand. The potentials have no explicit long-range electrostatics. PET-MAD's energies favour large dipoles more than r²SCAN's do, so it probably exaggerates differences between layers. The slab's free faces can set its gap. The melt's height is fixed by an assumed volume for each oxide, which the added thickness mostly repeats.", "note": "This is one small glass. Its step scatters from glass to glass by 0.6 to 1.2 V, depending on the layer, so only the mean of many is a prediction. A state's shares are as the DFT code divides it among the atoms, and another division would give other shares.", "zero_of_the_shifts": "The blank only adds HfO₂ to HfO₂, which should shift nothing, yet its vacuum step lies 0.26 ± 0.05 V from that of the stack with no layer, for an unknown cause. So the zero of these shifts is unsure by about that much, and those from the blank were mostly more negative than the measured ones.", "threshold_shift_of_all_cells_V": {"mean": -0.611, "standard_error": 0.078, "cells": 128, "mean_from_the_stack_with_no_layer": -0.346}, "r2SCAN": {"vacuum_step_hafnia_less_silica_eV": -1.267, "slab_gap_eV": 4.293, "highest_filled_state_shares": {"O": 0.93, "Si": 0.0, "Hf": 0.01, "Sr": 0.03, "Y": 0.04}, "lowest_empty_state_shares": {"O": 0.4, "Si": 0.0, "Hf": 0.6, "Sr": 0.0, "Y": 0.0}, "threshold_shift_V": 0.72, "largest_force_left_eV_per_angstrom": 0.084, "dopants": {"Sr": {"effective_coordination_number": 5.34, "oxygen_bond_angstrom": 2.539, "share_of_its_oxygens_on_Si": 0.52, "share_of_its_oxygens_on_Hf": 0.52}, "Y": {"effective_coordination_number": 4.92, "oxygen_bond_angstrom": 2.258, "share_of_its_oxygens_on_Si": 0.67, "share_of_its_oxygens_on_Hf": 0.33}}, "Si_O_Si_bridges": 41, "oxygens_on_one_Si": 14, "O_O_bonds": 0}, "structure_from_the_learned_potentials": {"cell_angstrom": [10.5, 10.5, 29.0], "elements": "O O Si Si O O O O O Si O O O Si Si Si O O Si O Si O O Si O Si O Si O O O O O O O Si Si O Si O Si Si Si O O O Si Si O Si O O O O Si O O Si O O O O O O Si O O O O O Si O Hf O O O O Hf Hf Hf O O O O O Hf O Hf O Hf O O O O Hf Hf O O Hf O O O Hf Hf Hf O O O O Hf O O Hf O O Hf Hf O O O O O O O O Hf O Hf O O O O Hf O O O Hf Hf O Hf O O Hf O O Sr O O O Y O Y O Y Sr O O Sr O O Sr Y", "tags": "010111000101001111101011001110110110000000100001010000011011101101010011221212221111212121112222121211121222112221121122122111121112122122211212111111111111111111", "positions_angstrom": [[4.548, 9.423, 6.314], [9.833, 3.659, 9.31], [1.286, 8.733, 8.923], [1.046, 1.012, 9.971], [5.129, 4.065, 15.768], [2.475, 1.583, 10.517], [8.358, 1.677, 8.484], [8.595, 7.397, 7.778], [8.01, 4.345, 7.59], [4.09, 5.566, 10.133], [7.079, 8.586, 5.825], [0.012, 1.548, 11.112], [4.397, 6.359, 8.701], [4.321, 5.8, 7.205], [5.465, 9.156, 12.694], [3.881, 3.06, 15.939], [8.827, 8.472, 10.246], [7.058, 6.016, 12.392], [9.292, 4.445, 10.598], [0.946, 1.65, 8.466], [9.347, 7.294, 9.249], [2.76, 8.645, 8.236], [6.201, 1.137, 9.808], [6.566, 4.593, 11.84], [8.089, 6.135, 5.598], [7.242, 4.876, 6.245], [6.452, 8.739, 11.459], [3.641, 2.592, 9.904], [5.478, 0.258, 12.942], [6.336, 0.711, 5.342], [5.487, 5.018, 10.727], [3.346, 6.532, 11.195], [6.229, 2.314, 7.382], [6.028, 8.179, 13.903], [3.89, 6.307, 13.821], [0.662, 1.818, 6.856], [0.393, 9.435, 6.248], [3.767, 2.085, 8.316], [6.037, 2.273, 5.784], [2.039, 2.406, 6.28], [8.977, 3.139, 8.053], [6.831, 1.205, 8.382], [0.089, 2.531, 12.455], [0.237, 0.528, 5.95], [6.647, 10.227, 7.761], [4.456, 2.57, 5.643], [3.451, 2.866, 6.899], [8.091, 8.972, 11.607], [1.895, 8.942, 5.807], [3.178, 7.259, 12.7], [9.952, 2.892, 6.771], [6.951, 3.549, 5.273], [3.434, 4.455, 7.181], [9.718, 8.455, 5.655], [8.378, 7.651, 6.19], [4.593, 2.394, 11.205], [1.644, 7.417, 13.101], [3.227, 8.516, 6.662], [8.33, 10.487, 11.962], [3.898, 8.762, 12.508], [9.558, 2.25, 13.661], [3.613, 6.975, 6.334], [6.317, 3.445, 12.926], [3.23, 4.182, 9.875], [6.135, 9.835, 6.264], [9.073, 5.965, 10.136], [0.512, 7.299, 9.1], [8.481, 8.029, 12.988], [0.296, 9.447, 7.862], [5.799, 5.492, 6.638], [7.227, 7.1, 13.559], [1.236, 9.875, 10.098], [1.546, 0.299, 22.198], [5.381, 9.053, 21.718], [8.911, 9.472, 18.741], [0.177, 0.302, 23.67], [4.012, 3.747, 19.653], [9.383, 2.048, 23.298], [1.545, 7.299, 22.196], [9.383, 9.047, 23.3], [10.321, 5.904, 15.04], [8.819, 5.487, 18.208], [4.065, 0.237, 19.213], [1.266, 8.774, 17.972], [5.426, 7.302, 23.677], [7.865, 7.505, 18.445], [8.238, 0.298, 23.726], [5.193, 5.612, 19.453], [2.658, 2.049, 21.914], [10.39, 5.555, 19.631], [3.845, 2.38, 17.478], [9.368, 3.757, 19.895], [0.178, 7.302, 23.671], [8.237, 3.799, 23.725], [4.13, 9.047, 23.302], [6.794, 7.299, 22.203], [3.787, 5.49, 17.876], [0.13, 5.554, 21.713], [0.152, 2.112, 19.589], [7.906, 2.049, 21.914], [1.062, 2.331, 17.81], [8.994, 1.72, 18.511], [7.963, 3.554, 18.459], [1.545, 3.799, 22.197], [5.217, 9.145, 19.648], [8.237, 7.298, 23.727], [5.426, 0.301, 23.675], [7.906, 5.55, 21.914], [1.61, 2.596, 13.02], [5.062, 2.008, 19.444], [7.908, 9.048, 21.914], [5.426, 3.801, 23.677], [4.13, 5.548, 23.303], [7.212, 6.211, 14.911], [1.368, 3.792, 20.025], [4.131, 2.047, 23.304], [7.603, 0.271, 17.965], [6.522, 7.314, 20.104], [0.131, 9.053, 21.714], [5.38, 5.554, 21.719], [4.031, 7.471, 19.521], [0.177, 3.8, 23.669], [2.985, 3.8, 23.725], [6.396, 9.056, 18.005], [8.166, 0.611, 16.125], [8.789, 5.684, 16.095], [6.545, 3.934, 19.909], [6.795, 0.298, 22.203], [6.534, 0.349, 20.042], [6.346, 6.072, 17.818], [9.345, 7.285, 19.84], [2.986, 0.298, 23.725], [2.522, 7.185, 18.176], [0.13, 2.054, 21.712], [2.659, 9.049, 21.91], [0.972, 0.296, 20.041], [9.382, 5.549, 23.299], [6.794, 3.799, 22.203], [5.379, 2.054, 21.719], [2.468, 3.87, 18.199], [3.508, 7.892, 16.621], [2.985, 7.298, 23.724], [0.143, 8.938, 19.595], [2.658, 5.549, 21.912], [8.441, 3.64, 16.43], [2.68, 0.036, 16.972], [1.187, 5.557, 18.048], [6.467, 2.067, 17.974], [0.843, 0.12, 15.464], [3.448, 1.404, 12.777], [3.997, 1.844, 14.869], [4.909, 6.294, 15.885], [10.28, 4.093, 11.847], [6.898, 1.582, 11.672], [0.037, 8.426, 14.74], [7.803, 3.848, 10.978], [8.759, 7.615, 16.666], [1.62, 5.007, 13.889], [1.347, 7.227, 20.087], [2.486, 3.899, 15.987], [6.758, 2.41, 15.076], [10.084, 1.692, 15.847]]}, "structure_after_r2SCAN": {"cell_angstrom": [10.5, 10.5, 29.0], "elements": "O O Si Si O O O O O Si O O O Si Si Si O O Si O Si O O Si O Si O Si O O O O O O O Si Si O Si O Si Si Si O O O Si Si O Si O O O O Si O O Si O O O O O O Si O O O O O Si O Hf O O O O Hf Hf Hf O O O O O Hf O Hf O Hf O O O O Hf Hf O O Hf O O O Hf Hf Hf O O O O Hf O O Hf O O Hf Hf O O O O O O O O Hf O Hf O O O O Hf O O O Hf Hf O Hf O O Hf O O Sr O O O Y O Y O Y Sr O O Sr O O Sr Y", "tags": "010111000101001111101011001110110110000000100001010000011011101101010011221212221111212121112222121211121222112221121122122111121112122122211212111111111111111111", "positions_angstrom": [[4.548, 9.423, 6.314], [9.87, 3.716, 9.255], [1.286, 8.733, 8.923], [1.061, 1.013, 9.958], [5.334, 4.308, 15.507], [2.498, 1.556, 10.497], [8.358, 1.677, 8.484], [8.595, 7.397, 7.778], [8.01, 4.345, 7.59], [4.069, 5.568, 10.103], [7.079, 8.586, 5.825], [0.041, 1.62, 11.065], [4.397, 6.359, 8.701], [4.321, 5.8, 7.205], [5.55, 9.278, 12.575], [4.087, 3.318, 15.682], [8.89, 8.61, 10.131], [7.096, 6.172, 12.177], [9.32, 4.529, 10.516], [0.946, 1.65, 8.466], [9.36, 7.354, 9.222], [2.76, 8.645, 8.236], [6.16, 1.176, 9.789], [6.618, 4.709, 11.726], [8.089, 6.135, 5.598], [7.242, 4.876, 6.245], [6.531, 8.891, 11.332], [3.642, 2.594, 9.907], [5.546, 0.351, 12.915], [6.336, 0.711, 5.342], [5.477, 5.028, 10.656], [3.322, 6.584, 11.109], [6.229, 2.314, 7.382], [6.122, 8.268, 13.759], [3.957, 6.506, 13.653], [0.662, 1.818, 6.856], [0.393, 9.435, 6.248], [3.767, 2.085, 8.316], [6.037, 2.273, 5.784], [2.039, 2.406, 6.28], [8.977, 3.139, 8.053], [6.831, 1.205, 8.382], [0.123, 2.655, 12.352], [0.237, 0.528, 5.95], [6.647, 10.227, 7.761], [4.456, 2.57, 5.643], [3.451, 2.866, 6.899], [8.164, 9.138, 11.476], [1.895, 8.942, 5.807], [3.234, 7.445, 12.541], [9.952, 2.892, 6.771], [6.951, 3.549, 5.273], [3.434, 4.455, 7.181], [9.718, 8.455, 5.655], [8.378, 7.651, 6.19], [4.572, 2.426, 11.231], [1.718, 7.68, 12.928], [3.227, 8.516, 6.662], [8.386, 10.65, 11.841], [3.993, 8.91, 12.309], [9.548, 2.422, 13.522], [3.613, 6.975, 6.334], [6.4, 3.594, 12.834], [3.203, 4.184, 9.882], [6.135, 9.835, 6.264], [9.061, 6.051, 10.119], [0.512, 7.299, 9.1], [8.578, 8.17, 12.813], [0.296, 9.447, 7.862], [5.799, 5.492, 6.638], [7.346, 7.227, 13.354], [1.223, 9.879, 10.094], [1.762, 0.629, 21.871], [5.597, 9.384, 21.392], [9.135, 9.752, 18.417], [0.394, 0.633, 23.344], [4.226, 4.075, 19.346], [9.599, 2.379, 22.971], [1.761, 7.629, 21.87], [9.599, 9.378, 22.974], [10.524, 6.131, 14.763], [9.016, 5.785, 17.932], [4.287, 0.546, 18.896], [1.452, 9.086, 17.612], [5.642, 7.632, 23.35], [8.078, 7.807, 18.13], [8.454, 0.629, 23.4], [5.397, 5.933, 19.145], [2.874, 2.379, 21.587], [10.606, 5.875, 19.312], [4.053, 2.679, 17.233], [9.604, 4.076, 19.604], [0.394, 7.632, 23.344], [8.454, 4.13, 23.398], [4.346, 9.378, 22.975], [7.01, 7.63, 21.876], [3.976, 5.812, 17.572], [0.346, 5.885, 21.387], [0.379, 2.424, 19.281], [8.122, 2.38, 21.588], [1.257, 2.642, 17.49], [9.19, 1.994, 18.305], [8.192, 3.842, 18.199], [1.761, 4.13, 21.87], [5.432, 9.461, 19.331], [8.453, 7.628, 23.401], [5.642, 0.631, 23.349], [8.123, 5.88, 21.587], [1.629, 2.716, 12.946], [5.273, 2.332, 19.121], [8.124, 9.379, 21.588], [5.642, 4.131, 23.35], [4.346, 5.879, 22.976], [7.394, 6.317, 14.678], [1.592, 4.119, 19.702], [4.347, 2.378, 22.977], [7.828, 0.56, 17.695], [6.74, 7.641, 19.784], [0.347, 9.384, 21.388], [5.596, 5.884, 21.393], [4.245, 7.8, 19.196], [0.394, 4.131, 23.342], [3.201, 4.13, 23.398], [6.611, 9.362, 17.687], [8.47, 0.846, 15.88], [9.013, 5.917, 15.825], [6.755, 4.235, 19.608], [7.011, 0.628, 21.877], [6.75, 0.666, 19.72], [6.544, 6.363, 17.533], [9.574, 7.604, 19.516], [3.202, 0.629, 23.399], [2.731, 7.506, 17.856], [0.346, 2.384, 21.385], [2.875, 9.38, 21.584], [1.201, 0.611, 19.715], [9.598, 5.879, 22.972], [7.01, 4.13, 21.876], [5.595, 2.385, 21.392], [2.671, 4.192, 17.895], [3.743, 8.223, 16.327], [3.201, 7.629, 23.397], [0.368, 9.259, 19.268], [2.874, 5.88, 21.586], [8.732, 3.88, 16.194], [2.977, 0.296, 16.629], [1.385, 5.879, 17.716], [6.69, 2.371, 17.648], [1.185, 0.429, 15.038], [3.41, 1.392, 12.773], [4.149, 2.026, 14.706], [5.091, 6.55, 15.61], [10.334, 4.208, 11.745], [6.883, 1.697, 11.628], [0.195, 8.701, 14.551], [7.833, 3.931, 10.864], [8.942, 7.87, 16.333], [1.756, 5.171, 13.597], [1.575, 7.562, 19.752], [2.699, 4.165, 15.696], [7.027, 2.662, 14.931], [10.364, 1.941, 15.585]]}, "run_times": ["melt and quench of 2 cells with the learned potential PET-MAD, 64 runs (162 atoms): 1,998 to 7,492 s each on 4 vCPUs (AMD EPYC, Intel Xeon).", "r²SCAN relaxation, 128 runs (162 atoms): 122 to 1,138 s each on 16 vCPUs (AMD EPYC, Intel Xeon).", "HSE06 single point, 4 runs (162 atoms): 464 to 1,174 s each on 16 vCPUs (AMD EPYC, Intel Xeon)."]}